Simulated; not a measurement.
{"formula": "FrTlS", "space_group": "Pnma", "property": "refractive index and optical absorption", "method": {"name": "r²SCAN+rVV10 by independent particles, moved to HSE06's gap, without excitons, local fields, phonons or spin–orbit coupling", "program": "dft", "known_error": "In our tests on 54 crystals with direct gaps over 1.2 eV, it missed the refractive index measured below the gap by 3% on average, while Abbe numbers were about a quarter too high, and absorption near the edge was often only half the measured."}, "notes": ["If p, d or f levels of Tl form a band edge, spin–orbit coupling mixes them, which can brighten a weak or forbidden transition, though not one that parity forbids, and can shrink the spread between polarisations.", "The onsets share the error of HSE06's gap. In our tests on 150 semiconductors to which it gave 1 to 4 eV, HSE06 missed the measured gap by 0.3 eV on average, and was up to about 1 eV too narrow in ionic ones.", "Coordinates of k are in the reciprocal axes of the conventional cell.", "The remaining notes are on the crystal's structure and ground state.", "Nearly all the compounds of Fr from which the hull is built are copies of like elements' compounds, so a missing competing phase is likelier than usual.", "The gap in r²SCAN+rVV10 is typically 20 to 30% too narrow, by our tests."], "caution": "Some of these results are doubtful; see the notes after them.", "structure": {"cell": {"a": 8.285, "b": 4.257, "c": 12.365}, "sites": [["Fr", "4c", 0.0242, 0.25, 0.1987], ["Tl", "4c", 0.3204, 0.25, 0.9515], ["S", "4c", 0.1539, 0.25, 0.6028]], "relaxed_in": "r²SCAN+rVV10", "starting_structure": "a guess, made by putting other elements into another crystal's structure, with its cell estimated from like compounds, by learned potentials and a fit to DFT's volumes"}, "values": {"refractive_index_at_long_wavelengths": 2.37, "electronic_permittivity": 5.59, "refractive_index_at_589_nm": 2.57, "refractive_index_at_589_nm_by_polarisation": {"along a": 2.55, "along b": 2.6, "along c": 2.55}, "birefringence_at_long_wavelengths": 0.05, "birefringence_at_589_nm": 0.054, "abbe_number": null, "onset_of_direct_absorption_at_1_per_μm_eV": 2.89, "onset_above_band_gap_eV": 0.67, "onset_of_direct_absorption_at_10_per_μm_eV": 3.17, "direct_absorption_at_589_nm_per_μm": 0, "efficiency_of_an_ideal_solar_cell_0.5_μm_thick_by_direct_absorption_percent": 7.5}, "ground_state": {"method": "r²SCAN+rVV10", "program": "dft", "energy_above_hull_meV_per_atom": 0, "magnetic_order": "none"}, "notes_on_the_results": {"notes": ["Every transition is moved up by 0.42 eV, which makes the least direct gap 2.35 eV, as in HSE06. The band gap in HSE06 is 2.23 eV, and without phonons nothing is absorbed between the two.", "The transition across r²SCAN+rVV10's least direct gap, at the zone-boundary point k = (0.5, 0, 0.5), is forbidden or nearly so: its Kane energy 2|p|²/m is under 0.01 eV. The first transition at that point whose mean Kane energy is 1 eV or more lies 0.61 eV higher.", "Direct absorption that is under 1 per μm, but can still matter in a thick piece, begins at the least direct gap of 2.35 eV.", "Some polarisation reaches 1 per μm at 2.83 eV, and at 3.00 eV all of them do, a spread of 0.17 eV. By axis, it is first reached at 2.91 eV along a, 3.00 eV along b and 2.83 eV along c.", "Up to 9 eV, the mean ε₂, smoothed by 0.1 eV, has a peak of 10 at 4.6 eV.", "The mean index rises by 0.2073 from 656 to 486 nm, for an Abbe number of 7.6, which doesn't count, since the crystal absorbs at or near those wavelengths.", "Sunlight (AM1.5G) offers 10.1 mA/cm² above the band gap of 2.23 eV, of which a film 500 nm thick on a mirror, with no reflection at its front, absorbs 4.3 by direct transitions. With only the radiative loss of a perfect absorber with that gap, a film's efficiency would be 7.5%.", "Spin–orbit coupling, which is left out, narrows the least direct gap by 0.05 eV, and may move the onsets by as much."]}, "run_times": {"this_property": ["HSE06 single point with band energies (12 atoms, 30 k-points, bands at 3 k-points): 59 s on 32 vCPUs (Intel Xeon).", "r²SCAN+rVV10 single point with independent-particle optics, 2 runs (12 atoms, 48 k-points): 56 s (1 k-point for the optics, 26 empty bands) and 12 min (74 empty bands, k·p interpolation between the k-points) on 4 vCPUs (Intel Xeon).", "Together these used 83 vCPU-minutes."]}}